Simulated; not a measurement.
{"formula": "CH5O3P", "space_group": "P2_1/c", "property": "orbital make-up of the electronic states", "method": {"name": "r²SCAN+rVV10, with Löwdin's projections of the states", "program": "our DFT code", "known_error": "In our tests on 61 crystals, our DFT code and VASP agreed within 0.05 eV on a centre and 1 point on a share nine times in ten, but another choice of orbitals often changes a share by 10 to 60% of itself, and typically moves a centre by 0.1 eV, or by 0.3 for an early metal's d and 0.7 for a metal's p."}, "notes": ["Our DFT code projects the states on free atoms' orbitals, made orthogonal by Löwdin's method, and our own script averages over energy, so counts and shares are approximate.", "A shell's centre is the mean energy of the middle 80% of its filled states, over all its element's atoms, and its marks are the means around their 10% and 90% points. Its count includes its share of the bonds, so a formally empty shell has one too.", "Energies are from the valence-band top, and states are counted down to −12 eV. A shell may have gaps between its marks, so its centre is a mean and needn't be a level. Weight in a distant band can pull a mark far out, and the centre too.", "The shares of the highest filled and the lowest empty state are means over any states that are degenerate with them. Those within 0.3 eV can differ, since a flatter band nearby can outweigh that state.", "The remaining notes are on the crystal's structure and ground state.", "In a crystal of molecules, the gap in r²SCAN+rVV10 was typically 35 to 45% narrower than by G₀W₀ in our tests."], "caution": "Some of these results are doubtful; see the notes after them.", "values": {"filled_shells": {"C 2p": {"electrons_per_atom": 3.6, "centre_eV": -3.02, "lower_mark_eV": -4.6, "upper_mark_eV": -0.9}, "H 1s": {"electrons_per_atom": 0.6, "centre_eV": -5.45, "lower_mark_eV": -11.7, "upper_mark_eV": -2.2}, "P 3p": {"electrons_per_atom": 1.4, "centre_eV": -5.32, "lower_mark_eV": -11.2, "upper_mark_eV": -2.5}, "O 2p": {"electrons_per_atom": 5.0, "centre_eV": -2.53, "lower_mark_eV": -7.2, "upper_mark_eV": -0.3}}, "shares_within_0.3_eV_of_the_valence_band_top_percent": {"O 2p": 89, "C 2p": 7, "H 1s": 1, "P 3p": 1, "the rest": 2}, "shares_within_0.3_eV_of_the_conduction_band_bottom_percent": {"H 1s": 45, "O 2p": 3, "P 3p": 3, "C 2p": 1, "the rest": 49}, "shares_of_the_highest_filled_state_percent": {"O 2p": 96, "C 2p": 2, "the rest": 1}, "shares_of_the_lowest_empty_state_percent": {"H 1s": 46, "O 2p": 2, "P 3p": 2, "the rest": 49}}, "structure": {"cell": {"a": 14.275, "b": 5.397, "c": 10.218, "beta": 110.06}, "sites": [["C", "4e", 0.2019, 0.193, 0.4924], ["C", "4e", 0.2951, 0.7105, 0.2976], ["H", "4e", 0.0549, 0.5078, 0.1845], ["H", "4e", 0.0605, 0.6796, 0.5064], ["H", "4e", 0.1948, 0.0003, 0.4587], ["H", "4e", 0.2069, 0.2001, 0.6012], ["H", "4e", 0.2682, 0.276, 0.481], ["H", "4e", 0.2289, 0.8004, 0.2261], ["H", "4e", 0.2914, 0.7068, 0.4024], ["H", "4e", 0.3001, 0.5207, 0.2646], ["H", "4e", 0.4415, 0.1863, 0.45], ["H", "4e", 0.4451, 0.0176, 0.1327], ["P", "4e", 0.0935, 0.1407, 0.8952], ["P", "4e", 0.4046, 0.6281, 0.8045], ["O", "4e", 0.0002, 0.7606, 0.5973], ["O", "4e", 0.0966, 0.1287, 0.7442], ["O", "4e", 0.105, 0.631, 0.4515], ["O", "4e", 0.3968, 0.1443, 0.3515], ["O", "4e", 0.4005, 0.6142, 0.6501], ["O", "4e", 0.5029, 0.2552, 0.5999]], "relaxed_in": "r²SCAN+rVV10", "starting_structure": "a measured one from the Crystallography Open Database"}, "ground_state": {"method": "r²SCAN+rVV10", "program": "our DFT code", "energy_above_hull_meV_per_atom": 0, "magnetic_order": "none"}, "notes_on_the_results": {"notes": ["What a shell has below the lowest energy that is counted, as in the 2s bands of N, O and F, is left out, so its count can be short. That limit may run through a band here, so the marks and centres of H 1s and P 3p may depend on it.", "The rest of the states lies in shells that aren't named, such as most elements' outer s, or in no orbital, as between the atoms. At the conduction-band bottom it is so large that the named shells are a poor description.", "The remaining notes are on the crystal's structure and ground state.", "The crystal's relaxation moved far from the starting structure.", "Its volume ends 10% smaller and its cell's b ends 6% shorter than in the measured structure from which it began. The calculation leaves out thermal and zero-point expansion."]}, "run_times": {"this_property": ["Our DFT code, r²SCAN+rVV10 single point with density of states (80 atoms, 45 k-points, 330-point k-mesh for the density of states): 4.1 min on 16 vCPUs (Intel Xeon)."]}}